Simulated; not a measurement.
{"formula": "Na6NiI8", "space_group": "Fm-3m", "property": "Bader charges", "method": {"name": "r²SCAN+U+rVV10 (U = 2.4 eV on Ni), with Bader's analysis of the density", "program": "our DFT code", "known_error": "In our tests on over 100 crystals, our DFT code's and VASP's mean charges of an element differed by 0.01 e in the median, and by about 0.3 e at most, in perchlorates, where our DFT code's match a calculation with all the electrons."}, "notes": ["Sites are numbered by element in the order of the structure's list, and are given only where an element's atoms differ by 0.05 e or more.", "A Bader charge is not an oxidation state: in a salt it's usually smaller, and in an alloy it also counts how the atoms share the space.", "Our own script averages the atoms' charges, and gives any maximum of the density on a bond between two like atoms of a non-metal or metalloid to those atoms.", "The values leave out spin–orbit coupling.", "The remaining notes are on the crystal's structure and ground state.", "In our tests on five chlorides and bromides, the gap in r²SCAN with a U was up to 1.5 eV too narrow.", "With spin–orbit coupling a gap in r²SCAN+U+rVV10 is usually too narrow, so it needn't be nearer the real one than the gap without.", "r²SCAN+U+rVV10 can choose the wrong magnetic order, or give one to a crystal that really has none."], "caution": "The crystal's structure or ground state is in some doubt; see the notes after the results.", "values": {"mean_charges_e": {"Na": 0.86, "Ni": 0.85, "I": -0.75}, "charges_of_unlike_sites_e": {"I1": -0.86, "I2": -0.72}, "mean_basin_volumes_Å3": {"Na": 10.0, "Ni": 13.3, "I": 52.4}}, "structure": {"cell": {"a": 12.629}, "sites": [["Na", "24d", 0, 0.25, 0.25], ["Ni", "4a", 0, 0, 0], ["I", "8c", 0.25, 0.25, 0.25], ["I", "24e", 0.225, 0, 0]], "relaxed_in": "r²SCAN+U+rVV10 (U = 2.4 eV on Ni)", "starting_structure": "a calculated one, made by putting other elements into a structure from the Materials Project or the Crystallography Open Database and relaxing it with the learned potential PET-OMat"}, "ground_state": {"method": "r²SCAN+U+rVV10", "program": "our DFT code", "energy_above_hull_meV_per_atom": 31, "magnetic_order": "antiferromagnetic"}, "notes_on_the_results": {"notes": ["The basins leave out 2% of the cell, where the density is under 0.001 electrons per bohr³.", "The remaining notes are on the crystal's structure and ground state.", "The ground state's band edges weren't searched for again with spin–orbit coupling, so its gap with that may be too wide."]}, "run_times": {"this_property": ["Our DFT code, r²SCAN+U+rVV10 single point with Bader charges (30 atoms, 54 k-points, spin-polarised): 89 s on 16 vCPUs (Intel Xeon)."]}}